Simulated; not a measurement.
{"formula": "V2WI12", "space_group": "C2/m", "property": "magnetic ground state among collinear orders", "method": {"name": "r²SCAN+U+rVV10 (U = 1 eV on V and 3 eV on W)", "program": "dft", "known_error": "On oxides and halides with a U in our tests, it told rightly whether a magnet has a net moment or is an antiferromagnet in 158 of 184, missed measured ordered moments by 0.3 μB on average, and gave an order to 10 of 11 that really have none. Its competing phases and elements may have used any of our builds. Put on one zero, their energies agreed within 0.13 meV per atom in nine of ten, but about one magnetic run in fifty ended in another state."}, "notes": ["The moments are spins alone, and a site's is that within a sphere whose radius is about 0.4 of its atom's shortest bond. That holds only a third to three quarters of a 4d or 5d ion's spin.", "A label such as I3 counts that element's sites, in the structure's order.", "The values with spin–orbit coupling rest on a further run, with no atom moved and the spins started along c. All the others leave it out.", "The polarisation is averaged over about 0.1 eV.", "The magnetic orders were compared without spin–orbit coupling, which is strong on W, and can change which is lowest.", "With a U, an order of the d orbitals can distort a crystal far more than it really does."], "caution": "Some of these results are doubtful; see the notes after them.", "values": {"magnetic_order": "ferromagnetic", "kind_of_order_is_decided_in_this_method": true, "net_moment_μB_per_formula_unit": 4.0, "magnetisation_T": 0.088, "site_moments_μB": {"V": 2.02, "W": 1.54, "I3": -0.21, "I1": -0.2, "I4": -0.08, "I2": -0.08}, "spin_polarisation_at_fermi_level_percent": 96, "whole_band_gap_of_the_insulating_spin_eV": 1.84, "with_spin_orbit": {"sizes_of_spin_moments_μB": {"V": 2.04, "W": 1.54, "I": 0.11}, "net_spin_moment_μB_per_formula_unit": 4.73}, "without_it_on_the_same_k_points": {"sizes_of_spin_moments_μB": {"V": 2.02, "W": 1.53, "I": {"from": 0.08, "to": 0.21}}, "net_spin_moment_μB_per_formula_unit": 4.0}, "list_of_orders": [{"order": "parallel spins", "energy_meV_per_magnetic_atom": 0}, {"order": "spins opposed in none of the V–V pairs at 3.95 Å, none at 4.04 Å and half of the V–W pairs at 7.56 Å", "energy_meV_per_magnetic_atom": 9.2}, {"order": "V opposed to W (spins opposed in none of the V–V pairs at 3.95 Å, none at 4.04 Å and all of the V–W pairs at 7.56 Å)", "energy_meV_per_magnetic_atom": 15.8}, {"order": "spins opposed in all of the V–V pairs at 3.95 Å, all at 4.04 Å and half of the V–W pairs at 7.56 Å", "energy_meV_per_magnetic_atom": 22}]}, "structure": {"cell": {"a": 6.931, "b": 11.849, "c": 12.952, "beta": 90.45}, "sites": [["V", "4g", 0, 0.3296, 0], ["W", "2c", 0, 0, 0.5], ["I", "4i", 0.3239, 0, 0.3802], ["I", "4i", 0.3463, 0, 0.8769], ["I", "8j", 0.1646, 0.1647, 0.6202], ["I", "8j", 0.1718, 0.1742, 0.1237]], "relaxed_in": "r²SCAN+U+rVV10 (U = 1 eV on V and 3 eV on W)", "starting_structure": "a calculated one, made by putting other elements into a structure from the Materials Project or the Crystallography Open Database and relaxing it with the learned potential PET-OMat"}, "ground_state": {"method": "r²SCAN+U+rVV10", "program": "dft", "energy_above_hull_meV_per_atom": 80}, "notes_on_the_results": {"notes": ["By their coarse meshes of k-points, the list's energies can be several meV off.", "The crystal's relaxation began in space group P-31m with 15 atoms in the primitive cell, and didn't keep that symmetry.", "This is the lowest state found from 18 collinear starts. The list's distances and energies, per V or W atom, are from rougher runs with fewer k-points, on the structure relaxed from parallel spins. With the two compared states relaxed and with the full k-points, the best other state lies 8.1 meV per V or W atom higher. The list leaves out further states, from +46 up.", "The electrons with a U may settle in several states, and this is the lowest that a search found in this cell. The orbitals with a U have less symmetry than the starting structure, and the atoms were free to follow. A run that starts from free atoms' orbitals, with high parallel spins, ends instead in another metallic state. That lies 17 meV per atom above the lowest state that a search of the orbitals finds, with both on a starting guess that a learned potential had relaxed and DFT hadn't.", "It is a half-metal, with its gap in the minority spin.", "The crystal comes out as a metal with its U, which suits insulators: a U favours moments, and an order of charges or orbitals that would open a gap can be missed."]}}